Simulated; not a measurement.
{"formula": "PdPtSe4", "space_group": "P2/m", "property": "orbital make-up of the electronic states", "method": {"name": "r²SCAN+rVV10, with Löwdin's projections of the states", "program": "our DFT code", "known_error": "In our tests on 61 crystals, our DFT code and VASP agreed within 0.05 eV on a centre and 1 point on a share nine times in ten, but another choice of orbitals often changes a share by 10 to 60% of itself, and typically moves a centre by 0.1 eV, or by 0.3 for an early metal's d and 0.7 for a metal's p."}, "notes": ["Our DFT code projects the states on free atoms' orbitals, made orthogonal by Löwdin's method, and our own script averages over energy, so counts and shares are approximate.", "A shell's centre is the mean energy of the middle 80% of its filled states, over all its element's atoms, and its marks are the means around their 10% and 90% points. Its count includes its share of the bonds, so a formally empty shell has one too.", "Energies are from the Fermi level, and states are counted down to −12 eV, or −17 for Se 4p. A shell may have gaps between its marks, so its centre is a mean and needn't be a level. Weight in a distant band can pull a mark far out, and the centre too.", "Densities of states are of both spins, and are converged to about 5%, except beside narrow peaks and in dips. Those at the Fermi level are averaged over about 0.1 eV, so beside a steep edge they take in its tail.", "The rest of the states lies in shells that aren't named, such as most elements' outer s, or in no orbital, as between the atoms. Most metals' empty p shells aren't projected on, so their neighbours' counts and shares take in part of that weight.", "These states are calculated without spin–orbit coupling, which would split Pt 5d and Se 4p."], "structure": {"cell": {"a": 5.013, "b": 3.742, "c": 6.5, "beta": 90.19}, "sites": [["Pd", "1a", 0, 0, 0], ["Pt", "1f", 0, 0.5, 0.5], ["Se", "2m", 0.2608, 0, 0.3375], ["Se", "2n", 0.2549, 0.5, 0.8318]], "relaxed_in": "r²SCAN+rVV10", "starting_structure": "a calculated one from the Alexandria database"}, "values": {"filled_shells": {"Pd 4d": {"electrons_per_atom": 8.8, "centre_eV": -4.1, "lower_mark_eV": -5.9, "upper_mark_eV": -2.4}, "Pt 5d": {"electrons_per_atom": 8.4, "centre_eV": -4.39, "lower_mark_eV": -6.3, "upper_mark_eV": -2.2}, "Se 4p": {"electrons_per_atom": 4.3, "centre_eV": -3.81, "lower_mark_eV": -6.5, "upper_mark_eV": -1.2}}, "states_at_the_fermi_level_per_eV_per_atom": 0.31, "mean_states_per_eV_per_atom_in_ranges_from_the_fermi_level": {"−1.5 to 0 eV": 0.36, "−0.3 to 0 eV": 0.19, "0 to 0.3 eV": 0.41, "0 to 1.5 eV": 0.54}, "shares_at_the_fermi_level_percent": {"Se 4p": 64, "Pd 4d": 19, "Pt 5d": 10, "the rest": 7}, "states_at_the_fermi_level_per_eV_per_atom_of_its_element": {"Pd 4d": 0.35, "Pt 5d": 0.18, "Se 4p": 0.3}}, "ground_state": {"method": "r²SCAN+rVV10", "program": "our DFT code", "energy_above_hull_meV_per_atom": 4, "magnetic_order": "none"}, "notes_on_the_results": {"notes": ["Within 1.5 eV of the Fermi level the density of states, per eV and atom and averaged over about 0.1 eV, is highest (0.68) at +1.25 eV. Within 1.5 eV of the Fermi level it is lowest (0.17) at −0.20 eV."]}, "run_times": {"this_property": ["Our DFT code, r²SCAN+rVV10 single point with density of states (6 atoms, 420 k-points, 2,340-point k-mesh for the density of states): 23 s on 16 vCPUs (AMD EPYC)."]}}